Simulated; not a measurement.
{"formula": "BaLaZn2Ge2", "space_group": "P-3m1", "property": "plasma frequency and Fermi velocity", "method": {"name": "r²SCAN", "program": "The DFT code and BoltzTraP2 26.3.1", "known_error": "In our tests on 28 metals, its plasma frequencies missed the measured ones by 13% in the median and were mostly too high, most of all in the magnets Fe and FeSn, at 1.7 and 2.6 times the measured."}, "notes": ["BoltzTraP2 interpolated the bands from 414 irreducible k-points. The sums over the Fermi surface are at 300 K, without spin–orbit coupling. The plasma frequency is Drude's, unscreened. All electrons are taken to have one mean free path λ, which isn't calculated. Correlations that make electrons heavier are left out."], "values": {"plasma_frequency_eV": 2.28, "rms_fermi_velocity_1e5_m_per_s": 2.99, "resistivity_times_mean_free_path_1e-16_ohm_m2": 31.0, "lowest_plasma_frequency_eV": 0.92, "highest_plasma_frequency_eV": 2.72, "resistivity_times_mean_free_path_along_best_axis_1e-16_ohm_m2": 22.6, "resistivity_times_mean_free_path_along_worst_axis_1e-16_ohm_m2": 120}, "structure": {"cell": {"a": 4.331, "c": 9.343}, "sites": [["Ba", "1a", 0, 0, 0], ["La", "1b", 0, 0, 0.5], ["Zn", "2d", "1/3", "2/3", 0.2772], ["Ge", "2d", "1/3", "2/3", 0.7309]], "relaxed_in": "r²SCAN", "starting_structure": "a calculated one from the Alexandria database"}, "ground_state": {"method": "r²SCAN", "program": "dft", "energy_above_hull_meV_per_atom": 5, "magnetic_order": "none"}, "notes_on_the_results": {"notes": ["The plasma frequency is 2.72 eV in the ab plane and 0.92 along c, with a root mean square of 2.28. On their own k-mesh, these sums have 0.56 states per eV and atom at the Fermi level.", "The resistivity times λ is 22.6 × 10⁻¹⁶ Ω m² in the ab plane and 120 along c, with a harmonic mean of 31.0."]}, "run_times": {"this_property": ["r²SCAN single point with band energies, 2 runs (6 atoms, 405 k-points): 13 s (bands at 60 k-points) and 13 s (bands at 165 k-points) on 4 vCPUs (AMD EPYC).", "r²SCAN single point with band energies, 3 runs (6 atoms, 405 k-points): from 8 s to 8 s (both of those: bands at 320 k-points) on 16 vCPUs (AMD EPYC), summing to 24 s.", "BoltzTraP2, band interpolation and Boltzmann transport, 3 runs (6 atoms, 4 bands): from 3 s (165 irreducible k-points) to 4 s (414 irreducible k-points) on 4 vCPUs (AMD EPYC), summing to 11 s.", "Together these used 8.9 vCPU-minutes."]}}